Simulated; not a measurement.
{"film": "amorphous Hf₂Si₂O₅N₂", "guest": "Ir", "charge": "0", "method": "Plane-wave PAW DFT in our DFT code, at Γ, in fixed periodic cells with one added atom of the guest. Many starts were proposed by a learned potential, and r²SCAN found every structure here, with a cutoff of 330 eV, coarse grids and a held total spin. Energies are single points at those structures, with a free spin and the program's search for lower electronic states, in r²SCAN, r²SCAN+rVV10 and PBEsol at 570 eV, and in HSE06 and DD-PBE0 at 510 eV. (The cutoffs are smooth, and the program's warnings quote their upper ends, 10% higher.) Another method may prefer another site, spin or path than r²SCAN's. DD-PBE0 is PBE0 with 1/ε∞ of exact exchange, here 0.27. A full shell with a wide gap was tested for a magnetic state only in r²SCAN. There is no spin–orbit coupling, and no thermal or zero-point term. A cell's highest filled and lowest empty Kohn–Sham levels are given where they lie at the guest, shifted for its images, which can put them outside the gap.", "cells": "The film is modelled by 6 periodic cells, with no surface, which were chosen from 12 for a low energy, a wide gap and few dangling bonds. First the learned potential PET-MAD-S 1.6 quenched them from the melt at a median rate of about 70 K/ps, with springs to keep hot anions from pairing. r²SCAN, in an earlier build of our DFT code, then aged each by keeping whichever of over 100 local disturbances lowered it, and r²SCAN+rVV10 relaxed it to zero stress. This record uses 2 of them.", "check_against_measurements": "This film and charge haven't been checked. In the method's main check, which it missed, singly charged ions' barriers in SiO₂ and As₂Se₃ were about a quarter too low. Six looser comparisons were from 56% too low to 31% too high, and four disputed or doubtful measurements were missed by factors of 2 to 9.", "known_errors": "Cells' barriers scatter by a median 21% of their mean. A missed chain leaves a barrier too high, and a missed site too low. Searched twice as hard from another seed, 11 barriers under 2.8 eV moved by a mean of 7% (37% at worst). Higher ones are usually too high: 11 moved by a mean of 12% (39% at worst), mostly downwards. The RPA, at r²SCAN's structures, differed from 113 full shells' barriers by a mean of 4%, and VASP's r²SCAN from 14 barriers by 1%. In cells four times as large, 9 barriers at charge +1 moved by a mean of 1.4%, and 3 other saddles weren't found again. Real films have rarer and deeper traps, and other defects, than a few small cells do.", "film_alone": {"atoms_in_a_cell": {"Hf": 20, "N": 20, "O": 50, "Si": 20}, "density_g_per_cm3": 6.31, "r²SCAN_permittivity_at_Γ_as_a_median_of_three_cells": {"static": 11.9, "optical": 3.76}, "gap_at_Γ_eV": {"r²SCAN": 3.48, "r²SCAN+rVV10": 3.44, "PBEsol": 3.03, "HSE06": 4.38, "DD-PBE0": 5.3}}, "definitions": "A cell's barrier is the highest top on the lowest chain of hops found that takes the guest from its lowest site to a site at least 10 Å away, and counts from the lowest site. The search, in r²SCAN, pulled the guest from the low sites in many directions, ran elastic bands between some of them, converged the saddles that mattered, and relaxed to both sides of each. The other methods were run only at the first site and r²SCAN's one or two highest tops, so they can miss their own highest. It's that atom's own barrier, with no field and no other defect. The charge is the whole cell's, and the barrier has no correction for its images. The film's strain energy is that of its atoms as they stand, with the guest taken away, over the untouched film. Its lasting change compares the last site with the first, each emptied and relaxed. Two of the film's atoms count as bonded up to 0.33 Å over their covalent radii's sum, unless both are Si, Ge, B or P and they share two or more N, O or C neighbours. A bond is listed as broken or made only if their distance also changes by over 0.5 Å, and a metal's contacts with metals, Si or Ge aren't listed.", "this_charge's_mean_energy_over_the_stablest_at_mid-gap_eV": {"r²SCAN": 0.0, "HSE06": 0.1}, "mean_barrier_eV": {"r²SCAN": 3.12, "r²SCAN+rVV10": 3.11, "PBEsol": 2.81, "HSE06": 3.17, "DD-PBE0": 3.21}, "methods_spread_percent_of_r²SCAN's": 13, "methods_agree_on_the_cells'_order": true, "rates": {"about": "log₁₀ of the rate a second of such a move, from each method's mean barrier, with an assumed prefactor of 10¹³ a second, no field, and the film and the charge unchanged. An error of 0.2 eV is 1.5 powers of ten at 400 °C.", "100 °C": {"r²SCAN": -29.1, "r²SCAN+rVV10": -29.0, "PBEsol": -25.0, "HSE06": -29.8, "DD-PBE0": -30.4, "r²SCAN's_slowest_and_fastest_cells": [-36.5, -21.7]}, "400 °C": {"r²SCAN": -10.4, "r²SCAN+rVV10": -10.3, "PBEsol": -8.0, "HSE06": -10.7, "DD-PBE0": -11.0, "r²SCAN's_slowest_and_fastest_cells": [-14.4, -6.2]}}, "by_cell": {"cell 1": {"search": "5 paths that a learned potential proposed, 607 pulls (50 of them drawing together atoms of the film that had lost a bond) and 17 bands met 260 sites and 50 converged saddles, in 20,275 force calls, of which the last 7,531 gained little or nothing.", "barrier_eV": {"r²SCAN": 3.66, "r²SCAN+rVV10": 3.66, "PBEsol": 3.29, "HSE06": 3.75, "DD-PBE0": 3.81, "r²SCAN in VASP 6.6.1": 3.73}, "r²SCAN": {"lowest_site": {"film's_bonds_changed": {"broken": {"Hf–N": 2, "Hf–O": 1, "Si–N": 1, "Si–O": 2}, "made": {"Hf–O": 3, "Hf–N": 1, "Si–N": 1, "Si–O": 1}}, "neighbours_Å": "N 2.03, O 2.10, Si 2.20, O 2.42", "guest's_Bader_charge_e": -0.15, "cell's_moment_μB": 1.0, "guest's_Hirshfeld_moment_μB": 0.83, "highest_filled_level": {"over_the_film's_valence_edge_eV": 1.3, "share_on_the_guest": 0.57}, "lowest_empty_level": {"over_the_film's_valence_edge_eV": 2.88, "share_on_the_guest": 0.71}, "film's_strain_energy_eV": 2.71, "atoms_within_3.6_Å_of_the_guest_xyz": "N -1.14 -1.22 -1.15; O 1.30 1.17 1.17; Si -0.21 -1.19 1.84; O 1.98 -1.39 0.07; Si -0.49 -1.06 -2.68; Hf 0.20 2.72 1.58; Hf 2.98 0.05 1.07; O -0.54 0.51 -3.08; O -1.68 -0.80 2.59; N 1.11 -0.79 2.96; O -1.40 2.95 0.46; N -0.44 -2.83 1.77; O 3.21 1.50 -0.45; N 1.07 -1.75 -2.94"}, "highest_top": {"distance_from_the_lowest_site_Å": 7.5, "film's_bonds_changed_since_then": {"broken": {"Hf–O": 6, "Hf–N": 3, "Si–N": 1, "Si–O": 1}, "made": {"Hf–N": 3, "Hf–O": 2, "Si–N": 1, "Si–O": 2}}, "neighbours_Å": "O 2.03, N 2.13, N 2.40, Hf 2.48, Hf 2.57", "guest's_Bader_charge_e": -0.06, "cell's_moment_μB": 1.0, "guest's_Hirshfeld_moment_μB": 0.69, "highest_filled_level": {"over_the_film's_valence_edge_eV": 1.6, "share_on_the_guest": 0.46}, "lowest_empty_level": {"over_the_film's_valence_edge_eV": 2.66, "share_on_the_guest": 0.6}, "film's_strain_energy_eV": 3.79, "atoms_within_3.6_Å_of_the_guest_xyz": "O -0.89 1.79 -0.37; N 0.51 -2.07 -0.05; N 1.77 -0.22 -1.61; Hf -0.66 0.06 2.39; Hf 0.56 1.63 -1.91; Si 1.30 -1.86 -1.57; O -1.87 -1.83 1.21; N 2.69 -0.30 1.09; Si -0.86 -2.87 0.51; Si 3.12 -0.01 -0.51; Hf -0.06 3.12 0.88; O 0.39 -1.65 2.80; N -0.94 0.51 -3.11; Hf 2.12 -2.02 1.68; O -3.09 0.30 1.41; O 0.27 -2.11 -2.83; N 1.20 3.29 -0.81"}, "hops": [{"top_eV": 3.43, "top_is": "the highest point of a pull or a band, as no saddle converged", "neighbours_at_the_top_Å": "N 2.06, O 2.07, O 2.22, Hf 2.48", "next_site_eV": 1.36, "neighbours_there_Å": "N 1.98, O 2.09, O 2.48, Hf 2.62", "guest_moves_Å": 4.8, "film's_largest_move_Å": 1.8, "lesser_sites_passed": 10}, {"top_eV": 2.09, "neighbours_at_the_top_Å": "N 1.89, O 2.08, O 2.46, Hf 2.65", "next_site_eV": 1.19, "neighbours_there_Å": "N 1.95, O 2.15, O 2.23, Hf 2.82, Hf 2.86", "guest_moves_Å": 1.4, "film's_largest_move_Å": 1.2, "lesser_sites_passed": 1}, {"top_eV": 2.76, "top_is": "the highest point of a pull or a band, as no saddle converged", "neighbours_at_the_top_Å": "N 2.07, O 2.11, N 2.36, Hf 2.65, Hf 2.74, Hf 3.08", "next_site_eV": 2.12, "neighbours_there_Å": "N 2.02, O 2.12, N 2.34, Hf 2.53, Hf 2.68", "guest_moves_Å": 1.6, "film's_largest_move_Å": 0.4}, {"top_eV": 3.66, "neighbours_at_the_top_Å": "O 2.03, N 2.13, N 2.40, Hf 2.48, Hf 2.57", "next_site_eV": 2.31, "neighbours_there_Å": "O 1.97, O 2.00, Hf 2.47", "guest_moves_Å": 3.4, "film's_largest_move_Å": 1.4, "lesser_sites_passed": 4}, {"top_eV": 3.14, "neighbours_at_the_top_Å": "O 2.00, O 2.56, Hf 2.67", "next_site_eV": 2.36, "neighbours_there_Å": "O 2.01, O 2.04, Hf 2.75, Hf 2.80", "guest_moves_Å": 2.0, "film's_largest_move_Å": 0.9}, {"top_eV": 3.32, "neighbours_at_the_top_Å": "O 2.10, O 2.29, O 2.54, O 2.60, Hf 2.95", "next_site_eV": 3.1, "neighbours_there_Å": "O 2.05, O 2.19, O 2.26, Hf 3.07", "guest_moves_Å": 0.6, "film's_largest_move_Å": 1.1, "lesser_sites_passed": 1}], "film's_bonds_changed_at_the_end": {"broken": {"Hf–O": 6, "Hf–N": 3, "Si–N": 1, "Si–O": 1}, "made": {"Hf–O": 3, "Hf–N": 3, "Si–N": 1, "Si–O": 2}}, "lasting_change_in_the_film_eV": -0.19}}, "cell 2": {"search": "161 pulls and 13 bands met 89 sites and 10 converged saddles, in 5,995 force calls, of which the last 4,005 gained little or nothing.", "barrier_eV": {"r²SCAN": 2.57, "r²SCAN+rVV10": 2.57, "PBEsol": 2.34, "HSE06": 2.6, "DD-PBE0": 2.62}, "r²SCAN": {"lowest_site": {"film's_bonds_changed": "none", "neighbours_Å": "N 2.11, N 2.16, O 2.52, N 2.53, Hf 2.58, Hf 2.66", "guest's_Bader_charge_e": -0.25, "cell's_moment_μB": 1.0, "guest's_Hirshfeld_moment_μB": 0.53, "highest_filled_level": {"over_the_film's_valence_edge_eV": 0.81, "share_on_the_guest": 0.41}, "lowest_empty_level": {"over_the_film's_valence_edge_eV": 2.2, "share_on_the_guest": 0.46}, "film's_strain_energy_eV": 1.75, "atoms_within_3.6_Å_of_the_guest_xyz": "N -1.16 0.54 -1.68; N 1.42 -1.22 -1.07; O -2.04 -1.30 0.69; N 1.82 -0.93 1.49; Hf 0.07 2.23 -1.30; Hf 2.57 0.66 0.26; Si 1.53 -2.19 0.36; Hf 0.02 -0.93 -2.79; O 0.02 -2.94 0.59; O 1.81 2.58 0.01; Hf -2.15 0.22 2.34; Si -1.34 -2.58 1.47; O -1.31 -2.25 -2.05; Hf -2.91 -1.12 -1.34; O 0.28 2.35 2.49; N -1.02 3.31 0.09"}, "highest_top": {"distance_from_the_lowest_site_Å": 4.3, "film's_bonds_changed_since_then": "none", "neighbours_Å": "O 2.08, N 2.23, N 2.33, O 2.39, Hf 2.41", "guest's_Bader_charge_e": 0.0, "cell's_moment_μB": 1.0, "guest's_Hirshfeld_moment_μB": 0.74, "highest_filled_level": {"over_the_film's_valence_edge_eV": 1.0, "share_on_the_guest": 0.54}, "lowest_empty_level": {"over_the_film's_valence_edge_eV": 2.45, "share_on_the_guest": 0.57}, "film's_strain_energy_eV": 2.36, "atoms_within_3.6_Å_of_the_guest_xyz": "O 1.92 -0.30 0.74; N -0.58 1.30 -1.71; N -2.09 -0.19 1.01; O 0.85 -2.03 -0.91; Hf -1.70 1.71 0.08; Si 2.23 -1.63 -0.16; Hf 1.62 1.53 1.67; Si -2.72 -1.09 -0.27; Si -1.51 0.10 -2.52; O -0.26 2.85 1.02; O 0.47 0.46 2.98; Si -0.47 -2.56 -1.70; N -1.89 -2.51 -0.77; O -0.80 -1.40 -2.86; N -2.98 0.10 -1.53; Hf -1.50 -0.07 3.00"}, "hops": [{"top_eV": 1.63, "top_is": "the highest point of a pull or a band, as no saddle converged", "neighbours_at_the_top_Å": "O 2.33, N 2.34, N 2.34, Si 2.60, Hf 2.61, Hf 2.69, Hf 2.93", "next_site_eV": 0.96, "neighbours_there_Å": "N 2.07, N 2.25, O 2.48, Si 2.48, O 2.64, Hf 2.72, Hf 2.74", "guest_moves_Å": 2.3, "film's_largest_move_Å": 0.3}, {"top_eV": 2.55, "neighbours_at_the_top_Å": "N 1.95, Si 2.18, O 2.25, O 2.34, O 2.40, Hf 2.52", "next_site_eV": 1.98, "neighbours_there_Å": "N 2.02, O 2.03, Si 2.33, Hf 2.57", "guest_moves_Å": 3.3, "film's_largest_move_Å": 0.5}, {"top_eV": 2.51, "top_is": "the highest point of a pull or a band, as no saddle converged", "neighbours_at_the_top_Å": "N 2.05, Hf 2.54, N 2.64", "next_site_eV": 1.07, "neighbours_there_Å": "O 2.07, N 2.14, O 2.27, Hf 2.49, O 2.52, Hf 2.60", "guest_moves_Å": 3.0, "film's_largest_move_Å": 0.6, "lesser_sites_passed": 2}, {"top_eV": 2.57, "neighbours_at_the_top_Å": "O 2.08, N 2.23, N 2.33, O 2.39, Hf 2.41", "next_site_eV": 0.59, "neighbours_there_Å": "N 2.06, O 2.06, O 2.30, Hf 2.55", "guest_moves_Å": 2.1, "film's_largest_move_Å": 0.3}, {"top_eV": 2.38, "neighbours_at_the_top_Å": "O 1.91, O 2.02, N 2.58, Hf 2.61, O 2.65", "next_site_eV": 0.08, "neighbours_there_Å": "N 2.02, O 2.10, N 2.37, O 2.54, Hf 2.83, Hf 3.03", "guest_moves_Å": 4.9, "film's_largest_move_Å": 0.5, "lesser_sites_passed": 3}, {"top_eV": 1.06, "neighbours_at_the_top_Å": "N 2.10, O 2.37, N 2.41, Hf 2.52, Hf 2.79, Hf 3.15", "next_site_eV": 0.0, "neighbours_there_Å": "N 2.11, N 2.16, O 2.52, N 2.53, Hf 2.58, Hf 2.66", "guest_moves_Å": 2.3, "film's_largest_move_Å": 0.3, "lesser_sites_passed": 1}], "film's_bonds_changed_at_the_end": "none", "lasting_change_in_the_film_eV": 0.0}}}, "run_times": ["further relaxations at one charge, in r²SCAN at the searches' cutoff, in our DFT code, 2 runs (111 atoms): 143 to 164 s each on one H100.", "a stretch of the search for hops, in r²SCAN at the searches' cutoff, in our DFT code, 4 runs (111 atoms): 294 to 4,226 s each on one H100.", "searches for saddles and their ends with a learned potential, and not DFT, 2 runs (111 atoms): 190 to 230 s each on one shared H100.", "saddles from proposed paths, in r²SCAN at the searches' cutoff, in our DFT code (111 atoms): 261 s on one H100.", "bands that could complete a lower chain, in r²SCAN at the searches' cutoff, in our DFT code, 2 runs (111 atoms): 24 to 69 s each on one H100.", "single points in r²SCAN, with the search for lower states, in our DFT code, 7 runs (110 to 111 atoms): 309 to 1,227 s each on 8 vCPUs (AMD EPYC 9755, Intel Xeon Platinum 8488C).", "single points in r²SCAN, then r²SCAN+rVV10, then PBEsol, with the search for lower states, in our DFT code, 5 runs (111 atoms): 245 to 348 s each on 8 vCPUs (AMD EPYC 9755).", "single points in HSE06, then DD-PBE0, with the search for lower states, in our DFT code, 5 runs (111 atoms): 32 to 42 s each on one H100.", "relaxations of the film with the guest taken out, in r²SCAN at the searches' cutoff, in our DFT code, 2 runs (110 atoms): 294 to 398 s each on 4 vCPUs (AMD EPYC 9755)."]}